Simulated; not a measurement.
{"formula": "Dy3CuGeSe7", "space_group": "P6_3", "property": "doping limits", "method": {"name": "r²SCAN supercells of the charged native defects, at one k-point, corrected for their size, and set against HSE06's band edges", "program": "VASP 6.6.1, with our DFT code for the band edges and the permittivity, and pydefect 0.10.1 for the correction", "known_error": "Where two crystals' limits differed by 0.75 eV or more, the one with the lower value had reached the higher measured carrier density in 26 of 26 p-type pairs, mostly against three oxides, and 36 of 47 n-type ones, and in wide gaps the limits can be too hopeful by 0.7 eV or more."}, "notes": ["The limits are from vacancies of Dy, Cu, Ge and Se; the vacancy of a whole GeSe₄ ion; interstitial Dy, Cu, Ge and Se; the antisites Se on Dy, Se on Cu, Se on Ge, Dy on Se, Dy on Cu, Cu on Se, Ge on Dy, Ge on Cu, Dy on Ge, Cu on Dy, Cu on Ge and Ge on Se. Net charges are in brackets, with any spin. With its electrons paired, each is taken at its usual charges, or, if it has none, at growing charges of both signs, up to one that is too great for it, and beyond 4 only as far as its ions' full charges lead. Unpaired electrons are tried where one of those states has a level for them. A listed state needn't be the defect's stable one anywhere in the gap, and at a high charge may include carriers that the host traps beside it. No molecular ion was calculated as an interstitial. The supercell has 48 atoms, and its images lie 10.2 Å apart. There, at one mean-value k-point, away from Γ, VASP relaxed 132 defect structures with PBEsol, and then, with r²SCAN, each defect's best at each charge that it held. A relaxation stops, often at its first step in the second functional, once it is predicted to gain under 4 meV more in the first or 8 meV in the second, and that gain is counted. One that runs out of steps may have up to 50 meV left. The size correction (after Kumagai and Oba) uses a static permittivity of 16.3 to 16.6 by axis.", "A limit is the Fermi level at which the first of these native defects costs nothing, and says nothing of whether a dopant dissolves or is shallow.", "The remaining notes are on the crystal's structure and ground state.", "Dy is calculated as trivalent, with its 4f electrons held in the core, so their moment and levels are left out. Its PAW file is pslibrary's, regenerated with an added f projector that was set by agreement with VASP.", "r²SCAN puts Cu's and Ag's filled d levels too high, so such a compound's gap is typically 0.6 to 1.1 eV too narrow, and can close."], "structure": {"cell": {"a": 10.234, "c": 6.168}, "sites": [["Dy", "6c", 0.1411, 0.3574, 0], ["Cu", "2a", 0, 0, 0.4271], ["Ge", "2b", "1/3", "2/3", 0.5832], ["Se", "2b", "1/3", "2/3", 0.2031], ["Se", "6c", 0.0931, 0.5719, 0.746], ["Se", "6c", 0.107, 0.262, 0.4485]], "relaxed_in": "r²SCAN", "starting_structure": "a measured one from the Crystallography Open Database"}, "values": {"host_band_gap_eV": 2.04, "p_type_limit_above_valence_band_eV": 0.31, "n_type_limit_below_conduction_band_eV": 0.65, "growth_for_these_limits": "the only one that competing phases leave"}, "ground_state": {"method": "r²SCAN", "program": "our DFT code", "energy_above_hull_meV_per_atom": 7, "magnetic_order_without_4f_moments": "none"}, "notes_on_the_results": {"notes": ["Aligned by the mean electrostatic potential, HSE06's valence-band top lies 0.38 eV below r²SCAN's, and its conduction-band bottom 0.18 eV above r²SCAN's, whose gap is 1.48 eV with the supercell's settings. The 4f electrons of Dy are held in the core, so any band edge, level or trapping that they would bring is left out. The chemical potentials are bounded by the crystal's competing phases, calculated in our DFT code with r²SCAN at 0 K. Any lower form of its own formula is ignored. These energies put the crystal 7 meV per atom above its competing phases of other formulas, which is within the functional's error, so it is taken as level with them, which narrows the chemical potentials' range or fixes them.", "p-type limit: 0.31 eV, counted from the valence-band top into the gap. With the Fermi level there, Ge on Cu (2+, spin 1/2) costs nothing. This is with chemical potentials, counted from the elements at 0 K, of −4.79 eV for Dy, −0.20 eV for Cu, 0.00 eV for Ge and −0.48 eV for Se, in equilibrium with elemental Ge, solid Dy₂Se₃ (structure by analogy), solid GeSe₂ from the Materials Project and solid Cu₅Ge₂Se₇ (structure by analogy). The limit depends on how stable solid Cu₅Ge₂Se₇ really is, for which only a predicted structure was used.", "In that growth, with the Fermi level at the valence-band top, the formation energies, in the order in which the donors would pin it, are −0.61 eV for Ge on Cu (2+, spin 1/2), −0.72 eV for Ge on Cu (3+), −0.08 eV for Ge on Cu (+), −0.14 eV for Dy on Cu (2+), 0.23 eV for the Se vacancy (2+), 0.22 eV for interstitial Cu (+), 1.34 eV for interstitial Ge (4+), 0.81 eV for interstitial Ge (2+), 1.74 eV for the GeSe₄ vacancy (4+), 1.35 eV for interstitial Ge (3+, spin 1/2), 1.84 eV for Cu on Se (3+), 3.69 eV for Dy on Se (5+), 4.57 eV for Dy on Se (6+, spin 1/2), 2.42 eV for the GeSe₄ vacancy (3+, spin 1/2), 2.43 eV for interstitial Dy (3+), 2.43 eV for Dy on Se (3+), 4.12 eV for Dy on Se (4+, spin 1/2), 2.19 eV for Cu on Se (2+, spin 1/2), 1.33 eV for Cu on Se (+), 1.54 eV for Se on Cu (+), 3.10 eV for Se on Ge (2+), 3.39 eV for interstitial Dy (2+, spin 1/2), 1.88 eV for the Se vacancy (+, spin 1/2), 2.04 eV for Ge on Dy (+), 2.38 eV for Se on Dy (+), 2.47 eV for interstitial Ge (+, spin 1/2), 2.94 eV for Se on Ge (+, spin 1/2) and 4.41 eV for Dy on Se (+). Where a defect costs more at a greater charge, by these energies it never takes that charge with the Fermi level in the gap. Ge on Cu (2+, spin 1/2) has 1 Cu at 2.41 Å and 3 Se at 2.44 Å, where Cu had 3 Se at 2.34 Å, and lies 0.9 Å off the site.", "n-type limit: 0.65 eV, counted from the conduction-band bottom into the gap. With the Fermi level there, the Cu vacancy (−) costs nothing. This is in the same growth. The limit depends on how stable solid Cu₅Ge₂Se₇ really is, for which only a predicted structure was used.", "In that growth, with the Fermi level at the conduction-band bottom, the formation energies, in the order in which the acceptors would pin it, are −0.65 eV for the Cu vacancy (−), −1.43 eV for the Dy vacancy (3−), −1.05 eV for Cu on Ge (3−), −0.30 eV for Ge on Dy (−), −0.54 eV for Cu on Dy (2−), −0.36 eV for the Dy vacancy (2−, spin 1/2), −0.24 eV for Cu on Ge (2−, spin 1/2), −0.34 eV for the Ge vacancy (4−), 0.27 eV for Se on Dy (3−), 0.38 eV for the Ge vacancy (3−, spin 1/2), 0.65 eV for Se on Dy (4−, spin 1/2), 0.98 eV for Se on Dy (5−), 0.78 eV for the Se vacancy (2−), 0.79 eV for Se on Dy (2−, spin 1/2), 0.43 eV for Cu on Dy (−, spin 1/2), 1.48 eV for Ge on Se (2−), 2.42 eV for Cu on Se (3−), 1.11 eV for Dy on Ge (−), 2.26 eV for interstitial Se (2−), 1.81 eV for Se on Dy (−), 1.86 eV for Ge on Se (−, spin 1/2), 2.30 eV for Cu on Se (−) and 7.09 eV for Dy on Se (−). Where a defect costs more at a greater charge, by these energies it never takes that charge with the Fermi level in the gap. For a lower form of Dy on Se (−) and Dy on Se (3−) there is only a rough estimate from PBEsol, by which each would pin the Fermi level later. Around the Cu vacancy (−), its 3 nearest Se (at first 2.34 Å away) move about 0.05 Å inwards.", "Se on Dy (3+), Se on Dy (2+), Se on Cu (3+) and Se on Cu (2+) are left out, since each doesn't hold that charge here, and takes electrons from the valence band or from distant atoms. The Se vacancy (−), interstitial Se (−) and Cu on Se (2−) are left out, since each doesn't hold that charge here, and gives electrons to the conduction band or to distant atoms. Whether a defect holds a charge was tested only in PBEsol or r²SCAN, so a state that is left out might be held with the Fermi level between r²SCAN's band edge and HSE06's. The p-type limit lies beyond r²SCAN's own band edge, so such a state could pin the Fermi level sooner. A hole or an electron in a wide orbital that is made of a band's own states is taken to move with that band's edge from r²SCAN to HSE06. The formation energies above include that change, which is 0.18 eV for the Se vacancy (+, spin 1/2), 0.18 eV for interstitial Ge (+, spin 1/2), 0.76 eV for Se on Ge (2+), 0.38 eV for Se on Ge (+, spin 1/2), 0.38 eV for Dy on Se (6+, spin 1/2), 0.76 eV for Ge on Dy (+), 0.35 eV for Se on Dy (5−) and 0.18 eV for Se on Dy (4−, spin 1/2)."]}, "run_times": {"this_property": ["Our DFT code, r²SCAN single point (24 atoms, 36 k-points): 47 s on 4 vCPUs (AMD EPYC).", "Our DFT code, HSE06 single point with band energies (24 atoms, 45 k-points, bands at 2 k-points): 5.0 min on 32 vCPUs (AMD EPYC).", "Our DFT code, r²SCAN single point with band energies (24 atoms, 45 k-points, bands at 4 k-points): 56 s on 4 vCPUs (AMD EPYC).", "Our DFT code, r²SCAN DFPT Γ-point phonons, permittivity and Born charges with their ground state (24 atoms, 45 k-points, 288-point k-mesh for the field's response in a reduced basis): 59 min on 16 vCPUs (AMD EPYC).", "pydefect, finite-size charge corrections, 183 runs: 2 to 3 s each on 4 vCPUs (AMD EPYC), summing to 6.9 min.", "Its runs, timed or not, include those on the perfect crystal, and any on an element, but not those behind its hull of competing phases."]}}